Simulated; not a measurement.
{"formula": "CrNp2S6", "space_group": "P2_1/c", "property": "magnetic ground state among collinear orders", "method": {"name": "r²SCAN", "program": "dft", "known_error": "On compounds of Ce, Yb and the actinides in our tests, it told rightly whether a magnet has a net moment or is an antiferromagnet in 29 of 41, and gave moments to 30 of 43 that have no magnetic order."}, "notes": ["The moments are spins alone, and a site's is that within a sphere whose radius is about 0.4 of its atom's shortest bond.", "A label such as S1 counts that element's sites, in the structure's order.", "The values with spin–orbit coupling rest on a further run, with no atom moved and the spins started along c. All the others leave it out. A small change in an actinide's spin doesn't show that the coupling matters little.", "The polarisation is averaged over about 0.1 eV.", "Moments that are too large can reverse the polarisation's sign, as they do in iron.", "A partly filled 5f shell has several states in r²SCAN, and a calculation can end in one that is up to 0.1 eV per atom above the lowest, with another gap and another ranking of the magnetic orders.", "The moments on neptunium are the spins alone, without the orbital moment, which opposes the spin and is usually as large or larger. The real moments on neptunium, and their order, may be quite different, or they may vanish.", "The fillings of the 5f orbitals in these states weren't compared, so some of the difference between them may not be a coupling of the spins.", "In our tests r²SCAN made most magnetic metals' net moments too large, a few by over half. A weak moment can be several times too large, and even a large one may not be real.", "r²SCAN puts the filled 5f levels of neptunium too high and the empty ones too low, which can close a gap, and then makes its magnetic order and spin polarisation unreliable.", "Without a U, r²SCAN can turn an insulating sulfide or selenide with moments into a metal, as r²SCAN did GaV₄S₈ in our tests, though most such metals had no gap in HSE06 either."], "caution": "Some of these results are doubtful; see the notes after them.", "values": {"magnetic_order": "ferromagnetic", "kind_of_order_is_decided_in_this_method": true, "net_moment_μB_per_formula_unit": 8.07, "magnetisation_T": 0.52, "site_moments_μB": {"Cr": 2.44, "Np": 2.9, "S1": -0.16, "S2": -0.14, "S3": -0.13}, "spin_polarisation_at_fermi_level_percent": 84, "with_spin_orbit": {"sizes_of_spin_moments_μB": {"Cr": 2.45, "Np": 2.71, "S": 0.13}, "net_spin_moment_μB_per_formula_unit": 7.78}, "without_it_on_the_same_k_points": {"sizes_of_spin_moments_μB": {"Cr": 2.44, "Np": 2.9, "S": 0.15}, "net_spin_moment_μB_per_formula_unit": 8.04}, "list_of_orders": [{"order": "parallel spins", "energy_meV_per_magnetic_atom": 0}, {"order": "spins opposed in none of the Cr–Np pairs at 3.40 Å, all at 3.68 Å, none at 3.98 Å, none at 4.87 Å, none of the Np–Np pairs at 4.96 Å and none at 5.48 Å", "energy_meV_per_magnetic_atom": 26}, {"order": "spins opposed in none of the Cr–Np pairs at 3.40 Å, half at 3.68 Å, half at 3.98 Å, none at 4.87 Å, half of the Np–Np pairs at 4.96 Å and half at 5.48 Å", "energy_meV_per_magnetic_atom": 33}, {"order": "spins opposed in none of the Cr–Np pairs at 3.40 Å, all at 3.68 Å, all at 3.98 Å, none at 4.87 Å, all of the Np–Np pairs at 4.96 Å and all at 5.48 Å", "energy_meV_per_magnetic_atom": 57}, {"order": "Cr opposed to Np (spins opposed in all of the Cr–Np pairs at 3.40 Å, all at 3.68 Å, all at 3.98 Å, all at 4.87 Å, none of the Np–Np pairs at 4.96 Å and none at 5.48 Å)", "energy_meV_per_magnetic_atom": 81}]}, "structure": {"cell": {"a": 6.15, "b": 7.066, "c": 10.351, "beta": 125.9}, "sites": [["Cr", "2a", 0, 0, 0], ["Np", "4e", 0.2823, 0.1219, 0.7488], ["S", "4e", 0.1335, 0.0323, 0.263], ["S", "4e", 0.2083, 0.6964, 0.0605], ["S", "4e", 0.385, 0.1663, 0.0588]], "relaxed_in": "r²SCAN", "starting_structure": "a calculated one from the Alexandria database"}, "ground_state": {"method": "r²SCAN", "program": "dft", "energy_above_hull_meV_per_atom": 81}, "notes_on_the_results": {"notes": ["By their coarse meshes of k-points, the list's energies can be several meV off.", "The pairs that S bridges at over 140° are Np–S–Np at 5.48 Å (147°) and 5.53 Å (150°).", "This is the lowest state found from 11 collinear starts. The list's distances and energies, per Cr or Np atom, are from rougher runs with fewer k-points, on the structure relaxed from parallel spins. With the two compared states relaxed and with the full k-points, the best other state lies 25 meV per Cr or Np atom higher. The list leaves out further states, from +48 up."]}}